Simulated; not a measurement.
{"formula": "YRuZn4", "space_group": "F-43m", "property": "magnetic moments under pressure", "method": {"name": "r²SCAN, from cells of slightly less and more volume with the shape and atoms relaxed, at 0 K", "program": "dft", "known_error": "In our tests of r²SCAN on three strongly magnetic metals, the net moment's fall with pressure was within 12% of the measured one in two of them, but three times too small in YFe₂, and in 29 crystals whose d ln m/d ln V was 1 or more, another meta-GGA found no magnetic order in half, and typically differed by a factor of two in the rest."}, "caution": "The crystal's structure or ground state is in some doubt; see the notes after the results.", "structure": {"cell": {"a": 7.178}, "sites": [["Y", "4a", 0, 0, 0], ["Ru", "4c", 0.25, 0.25, 0.25], ["Zn", "16e", 0.6233, 0.6233, 0.6233]], "relaxed_in": "r²SCAN", "starting_structure": "a calculated one from the Alexandria database"}, "values": {"log_moment_slope_with_log_volume": 16.2, "hydrostatic_bulk_modulus_GPa": 121}, "ground_state": {"method": "r²SCAN", "program": "dft", "energy_above_hull_meV_per_atom": 0, "magnetic_order": "ferromagnetic", "kind_of_order_is_decided_in_this_method": false}, "notes_on_the_results": {"notes": ["With 2% less and more volume (steps of 0.02 in ln V), and the shape and atoms relaxed, in the same magnetic order, the pressure changes by +2.54 and −2.30 GPa, which is a bulk modulus of 121 GPa.", "The integral of the spin density's size, which is 0.08 μB per atom, changes by −33.91% when squeezed and by +30.90% when stretched, so d ln m/d ln V is 16.20. The net moment changes by −0.099 and +0.080 μB per formula unit.", "The remaining notes are on the crystal's structure and ground state.", "The magnetic order is undecided, since the lowest states are too close to rank with confidence. DFT often gives a metal weak moments that the real one lacks, so this one's may not be real.", "The ground state leaves out spin–orbit coupling, which is strong on Ru, and can change or remove the moments, and with them the order and any gap."]}, "run_times": {"this_property": ["r²SCAN relaxation in a fixed cell, 4 runs (6 atoms, 1,024 k-points, spin-polarised, 3 steps): 11 to 17 s each on 16 vCPUs (Intel Xeon), summing to 56 s."]}}